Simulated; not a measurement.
{"formula": "Cd(CH4N2S)2(SCN)2", "space_group": "P-1", "property": "Seebeck coefficient against doping and temperature", "of": {"carriers": "electrons"}, "method": {"name": "Boltzmann equation at a constant relaxation time, on HSE06's bands with spin–orbit coupling, as our own script fitted them to its levels and r²SCAN's", "program": "The DFT code and BoltzTraP2 26.3.1", "known_error": "In our only tests with gaps over 1 eV in r²SCAN, on three oxides and TiCoSb, whose gaps reach 2.2 eV, it fell short of all 14 measured coefficients, typically by a third. Our checks add no k-points between the lines that a note describes, so a value can occasionally be off by several times what they show, above all where many bands cross near an edge, as in a supercell."}, "notes": ["Each mass is that of one parabolic band with as many electrons and the same conductivity or Seebeck coefficient.", "The values without an axis are for grains of all orientations side by side. In so low a symmetry the axes are the conductivity's principal ones, which are found anew at each doping and temperature.", "While one sign of carrier conducts, the coefficient depends on how the relaxation time changes with energy, and not on its length. The second set of values has scattering in proportion to the density of states, which in doped crystals missed measurements by more, nearly always falling short, and sometimes had the wrong sign.", "The highest power factor is sought among the dopings of 10¹⁷ to 10²¹ per cm³ that give the coefficient the carriers' own sign, and leave the Fermi level within 0.5 eV of the gap.", "Doping only moves the Fermi level in the static crystal's bands, which is crude at 10²¹ per cm³. Phonon drag and polarons are left out, and whether the crystal can be so doped or so heated isn't calculated.", "The remaining notes are on the crystal's structure and ground state.", "The gap in r²SCAN+rVV10 is typically 20 to 30% too narrow, by our tests."], "values": {"net_doping_per_cm3": [1e+18, 1e+19, 1e+20, 1e+21], "seebeck_coefficient_microvolt_per_K": {"300 K": [-642, -445, -259, -109], "600 K": [-735, -537, -340, -148], "900 K": [-760, -561, -363, -161]}, "seebeck_coefficient_with_scattering_by_density_of_states_microvolt_per_K": {"300 K": [-543, -345, -158, -51], "600 K": [-670, -473, -279, -121], "900 K": [-731, -532, -336, -153]}, "seebeck_coefficient_by_axis_microvolt_per_K": {"best conducting": {"300 K": [-630, -433, -245, -93], "600 K": [-719, -521, -326, -161], "900 K": [-772, -573, -375, -174]}, "second": {"300 K": [-660, -463, -277, -122], "600 K": [-749, -550, -351, -127], "900 K": [-742, -543, -344, -139]}, "third": {"300 K": [-643, -446, -265, -144], "600 K": [-759, -561, -364, -173], "900 K": [-782, -583, -385, -183]}}, "conductivity_over_relaxation_time_1e18_per_ohm_m_s": {"300 K": [0.012, 0.12, 1.1, 8.5], "600 K": [0.008, 0.08, 0.79, 6.7], "900 K": [0.0062, 0.062, 0.61, 5.4]}, "conductivity_over_relaxation_time_by_axis_1e18_per_ohm_m_s": {"best conducting": {"300 K": [0.02, 0.2, 1.9, 13], "600 K": [0.012, 0.12, 1.1, 9.8], "900 K": [0.0091, 0.091, 0.9, 8.3]}, "second": {"300 K": [0.014, 0.14, 1.3, 11], "600 K": [0.01, 0.1, 1.0, 8.6], "900 K": [0.008, 0.079, 0.78, 6.5]}, "third": {"300 K": [0.0025, 0.025, 0.23, 1.8], "600 K": [0.0019, 0.019, 0.19, 1.7], "900 K": [0.0016, 0.016, 0.16, 1.5]}}, "fermi_level_above_the_conduction_band_bottom_eV": {"300 K": [-0.12, -0.06, 0.0, 0.09], "600 K": [-0.32, -0.2, -0.08, 0.06], "900 K": [-0.54, -0.36, -0.18, 0.02]}, "conductivity_mass_in_electron_masses": {"300 K": [2.3, 2.4, 2.5, 3.3], "600 K": [3.5, 3.5, 3.6, 4.2], "900 K": [4.5, 4.5, 4.6, 5.2]}, "seebeck_mass_in_electron_masses": {"300 K": [3.2, 3.2, 3.4, 4.0], "600 K": [3.3, 3.3, 3.2, 3.0], "900 K": [2.6, 2.6, 2.6, 2.3]}, "highest_power_factor_over_relaxation_time_1e10_W_per_m_K2_s": {"300 K": 11, "600 K": 16, "900 K": 15}, "doping_at_that_power_factor_per_cm3": {"300 K": 6e+20, "600 K": 6e+20, "900 K": 7e+20}, "seebeck_coefficient_at_that_power_factor_microvolt_per_K": {"300 K": -144, "600 K": -186, "900 K": -196}, "gap_of_these_bands_eV": 4.64}, "structure": {"cell": {"a": 3.998, "b": 7.496, "c": 10.043, "alpha": 84.97, "beta": 80.49, "gamma": 77.17}, "sites": [["Cd", "1a", 0, 0, 0], ["C", "2i", 0.1022, 0.8257, 0.3099], ["C", "2i", 0.2326, 0.3107, 0.1927], ["N", "2i", 0.0348, 0.0872, 0.7773], ["N", "2i", 0.0279, 0.5462, 0.7868], ["N", "2i", 0.364, 0.216, 0.2959], ["H", "2i", 0.1279, 0.5029, 0.6929], ["H", "2i", 0.1229, 0.4707, 0.8665], ["H", "2i", 0.2489, 0.2432, 0.3921], ["H", "2i", 0.4409, 0.8965, 0.72], ["S", "2i", 0.2825, 0.7063, 0.431], ["S", "2i", 0.3946, 0.2527, 0.0272]], "relaxed_in": "r²SCAN+rVV10", "starting_structure": "a measured one from the Crystallography Open Database"}, "ground_state": {"method": "r²SCAN+rVV10", "program": "dft", "energy_above_hull_meV_per_atom": 86, "magnetic_order": "none"}, "notes_on_the_results": {"notes": ["The bands are r²SCAN's, corrected by a fit to HSE06's own levels at 41 k-points. Near the edges the fit misses a point that is left out of it by about 2 meV, on average.", "The bands have a gap of 4.64 eV, against a gap of 3.89 eV in r²SCAN with spin–orbit coupling.", "Within 0.3 eV of their bottom, the conduction bands have minima at the zone-boundary point k = (0.5, 0, 0.5) (one valley). Here k is in the reciprocal axes of the conventional cell. Valleys with a barrier of under 15 meV between them count as one. Where two bands cross, the interpolation can make the crossing look like a valley.", "The sums count the calculated bands' states within 1.2 eV of the band edges, with BoltzTraP2's limit on the Fermi function's argument (fd._FD_XMAX) set to 60. For the second set, our script finds the mean squared velocity at each energy in bins of 0.005 meV, on up to eight randomly shifted k-meshes.", "BoltzTraP2 interpolated the bands from 1,611 k-points that symmetry leaves distinct, and misses further points near the edges by about 1 meV. The crystal's lattice planes lie up to 9.9 Å apart, so each k-point near a band edge was put on a line of 16 across the zone, at right angles to those planes. As a check, the sums were repeated with lines of half as many, and with a Fourier series that is smoother from one line to the next, each time with other random shifts. That changes the given tables of Seebeck coefficients and conductivities by 1% or less, with a coefficient's size taken as at least 86 μV/K and at most 500."]}, "run_times": {"this_property": ["r²SCAN single point (23 atoms, 30 k-points): 12 s on 4 vCPUs (AMD EPYC).", "r²SCAN single point (23 atoms, 140 k-points): 12 s on 16 vCPUs (AMD EPYC).", "r²SCAN single point with band energies, 2 runs (23 atoms, 30 k-points): 9 s (bands at 76 k-points) and 11 s (bands at 155 k-points) on 16 vCPUs (AMD EPYC).", "r²SCAN+SOC single point with band energies, 5 runs (23 atoms, 30 k-points): from 13 s (bands at 10 k-points) to 60 s (bands at 110 k-points) on 16 vCPUs (Intel Xeon), summing to 3.0 min.", "Gaussian-process model of a hybrid's correction to the bands, 3 runs: 1 to 3 s each on 4 vCPUs, summing to 6 s.", "HSE06+SOC single point with band energies, 2 runs (23 atoms, 18 k-points, light settings): 81 s (bands at 13 k-points) and 4.4 min (bands at 18 k-points) on 16 vCPUs (Intel Xeon).", "r²SCAN+SOC single point with band energies, 10 runs (23 atoms, 30 k-points): from 43 s to 2.7 min (both of those: bands at 135 k-points) on 16 vCPUs (Intel Xeon), summing to 15 min.", "BoltzTraP2, band interpolation and Boltzmann transport, 3 runs (23 atoms, 12 bands): from 20 s (807 irreducible k-points) to 51 s (1,611 irreducible k-points) on 4 vCPUs (AMD EPYC), summing to 1.8 min.", "BoltzTraP2, band interpolation and search for valleys (23 atoms, 12 bands, 263 irreducible k-points): 4 s on 4 vCPUs (AMD EPYC).", "Together these used 6.6 vCPU-hours."]}}